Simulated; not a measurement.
{"formula": "BaMoO3(SeO3)", "space_group": "P2_1/c", "property": "point defect", "of": {"defect": "interstitial O"}, "method": {"name": "HSE06 supercell at one k-point, with the atoms held where r²SCAN left them after a search in PBEsol, and corrected for its size", "program": "VASP 6.6.1, with our DFT code for the band gap and the permittivities, and pydefect 0.10.1 for the correction"}, "notes": ["Charges from +2 to −2 were calculated, in a supercell of 72 atoms whose images lie 10.0 Å apart. There, at one mean-value k-point, away from Γ, VASP relaxed 16 defect structures with PBEsol, and then, with r²SCAN, the best at each charge that the defect held. A relaxation stops, often at its first step in the second functional, once it is predicted to gain under 4 meV more in the first or 8 meV in the second, and that gain is counted. One that runs out of steps may have up to 50 meV left. The size correction (after Kumagai and Oba) uses a static permittivity of 10.4 to 14.5 by axis.", "VASP then ran HSE06 on six of the defect's structures and on the perfect cell, with the atoms held. Those are the states that were stable in r²SCAN or might become so, and the hybrid hasn't tested any other charge. The valence-band top is the perfect cell's highest level, moved by r²SCAN's step from its k-point to the true top, and the gap of 4.4 eV is HSE06's by our DFT code.", "Each charge's spin was chosen at a k-point that splits degenerate levels, and in PBEsol unless another came close there, so a higher one may be the true one. Only its likeliest places were calculated, so a lower one may have been missed. Only the nearest neighbours are listed, so longer bonds may be left out.", "The remaining notes are on the crystal's structure and ground state.", "In a wide-gap oxide of Ti, V, Nb, Ta, Mo or W, the gap in r²SCAN is typically 0 to 15% below the measured edge of absorption, by our tests."], "caution": "Some of these results are doubtful; see the notes after them.", "values": {"host_band_gap_eV": 4.42, "stable_charges": [2, 1, 0, -2], "transition_levels": [{"charges": "+2/+1", "above_valence_band_eV": 0.69, "below_conduction_band_eV": 3.73}, {"charges": "+1/0", "above_valence_band_eV": 1.3, "below_conduction_band_eV": 3.12}, {"charges": "0/-2", "above_valence_band_eV": 2.52, "below_conduction_band_eV": 1.9}]}, "structure": {"cell": {"a": 6.274, "b": 10.217, "c": 8.399, "beta": 95.21}, "sites": [["Ba", "4e", 0.2335, 0.1906, 0.0124], ["Mo", "4e", 0.2731, 0.5793, 0.2319], ["Se", "4e", 0.2084, 0.6025, 0.8243], ["O", "4e", 0.0611, 0.0173, 0.2254], ["O", "4e", 0.0834, 0.7388, 0.7409], ["O", "4e", 0.1058, 0.6137, 0.0043], ["O", "4e", 0.3114, 0.088, 0.6982], ["O", "4e", 0.3163, 0.5894, 0.4414], ["O", "4e", 0.4927, 0.153, 0.3258]], "relaxed_in": "r²SCAN", "starting_structure": "a calculated one from the Materials Project"}, "ground_state": {"method": "r²SCAN", "program": "our DFT code", "energy_above_hull_meV_per_atom": 0, "magnetic_order": "none"}, "notes_on_the_results": {"notes": ["As the Fermi level rises through the gap, the defect's charge goes from +2 to +1, then 0, then −2. (+2/+1) lies 0.69 eV above the valence-band top and 3.73 eV below the conduction-band bottom. (+1/0) lies 1.30 eV above the valence-band top and 3.12 eV below the conduction-band bottom. (0/−2) lies 2.52 eV above the valence-band top and 1.90 eV below the conduction-band bottom. It takes more than one electron at once (negative U), and there the charge −1 lies 0.71 eV higher.", "Counting from the valence-band top, the study from r²SCAN's energies, in the same gap, has (+2/+1) at 0.69 eV; (+1/0) at 1.23 eV; (0/−2) at 2.47 eV.", "At a charge of −2, it has 1 Se at 1.65 Å, and 2 O atoms have moved 1.1 to 1.2 Å away from it. At a charge of 0, it has 1 O at 1.48 Å. At a charge of +1, with one unpaired electron and 88% of the atoms' spin on two O, it has 1 O at 1.34 Å. At a charge of +2, it has 1 O at 1.43 Å, and one O atom has moved 0.7 Å off its site.", "At a charge of +1, HSE06 leaves a force of 1.2 eV/Å, net of any in the perfect cell, on an atom, so that state might gain up to some tenths of an eV by relaxing.", "In the study in r²SCAN, the last hole at a charge of +2 is bound hardly more deeply, if at all, than one that traps itself in the perfect crystal, which gains 0.75 eV with its self-interaction avoided. So it may belong or pass to the host, and that charge may not be stable. In such a compound of Mo, HSE06's gap may be too wide as well as too narrow, and the levels' depths err with it."], "on_the_method": {"known_error": "This sort of defect wasn't checked systematically, but donors' levels deeper than 0.1 eV were 0.3 eV from measured ones on average, and anion vacancies' 0.5 eV."}}, "run_times": {"this_property": ["Our DFT code, r²SCAN single point (36 atoms, 24 k-points): 34 s on 4 vCPUs (AMD EPYC).", "Our DFT code, HSE06 single point with band energies (36 atoms, 12 k-points, bands at 2 k-points): 4.0 min on 16 vCPUs (AMD EPYC).", "Our DFT code, r²SCAN single point with band energies (36 atoms, 45 k-points, bands at 4 k-points): 14 s on 16 vCPUs (AMD EPYC).", "Our DFT code, r²SCAN DFPT Γ-point phonons, permittivity and Born charges with their ground state (36 atoms, 24 k-points, further k-points of its own for the field's response): 2.3 min on 16 vCPUs (AMD EPYC).", "pydefect, finite-size charge corrections, 29 runs: 2 to 9 s each on 4 vCPUs, summing to 1.8 min.", "Its runs, timed or not, include those on the perfect crystal, and the semilocal search for the defect's structures."]}}